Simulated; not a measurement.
{"formula": "BiScO3", "space_group": "R3c", "property": "lattice thermal conductivity", "of": {"temperature_K": 600}, "method": {"name": "the phonons' Boltzmann equation with three-phonon, four-phonon and isotope scattering, and wave-like tunnelling between branches, on forces from r²SCAN", "program": "The DFT code, phono3py 4.13 and FourPhonon 1.3, with our own scripts for the force constants", "known_error": "In our tests near 300 K, some in PBEsol, crystals that were too anharmonic for this method or had imaginary modes came out at 0.3 to 4 times the measured value."}, "notes": ["The crystal is taken as perfectly ordered, and any mixing of its elements on one kind of site, as in a solid solution, would usually lower the conductivity, and greatly if their masses differ widely.", "Wavevectors q are in the reciprocal axes of the conventional cell.", "The vibrations are calculated without spin–orbit coupling, which can shift them with such heavy atoms.", "The remaining notes are on the crystal's structure and ground state.", "With spin–orbit coupling a gap in r²SCAN is usually too narrow, so it needn't be nearer the real one than the gap without."], "caution": "Some of these results are doubtful; see the notes after them.", "values": {"conductivity_W_per_m_K": null}, "structure": {"cell": {"a": 5.756, "c": 14.423}, "sites": [["Bi", "6a", 0, 0, 0], ["Sc", "6a", 0, 0, 0.2148], ["O", "18b", 0.1013, 0.359, 0.2772]], "relaxed_in": "r²SCAN", "starting_structure": "a calculated one from the Materials Project"}, "ground_state": {"method": "r²SCAN", "program": "dft", "energy_above_hull_meV_per_atom": 27, "magnetic_order": "none"}, "notes_on_the_results": {"notes": ["The conductivity isn't settled, since at 600 K the calculated widths of its phonons are on average 10.0% of their frequencies, and we trust this perturbation theory only up to 8%. The fitted force constants give no imaginary phonon.", "The solution itself came to 1.89 W/(m K), as a mean over directions. That and the figures below may be far off, and count as no values. In our tests, crystals that were too anharmonic mostly came out at 0.4 to 0.9 times their measured conductivities, but CuI at 4 times. The force constants were fitted to the forces in 142 randomly displaced supercells, with Born charges found by perturbation theory with r²SCAN.", "By direction, the solution came to 1.91 W/(m K) in the plane of a and b, and 1.86 along c.", "The heat capacity is 2.84 MJ/(m³ K). In displacements as large as classical thermal motion's, the cubic forces are 22% of the harmonic ones. The strongest bonds set that figure, which says little of a loosely held atom. Over all the modes, most of which carry little heat, the phonons' widths are on average 10.0% of their frequencies. Four-phonon collisions make 28% of the scattering of those that carry the heat.", "Half of the heat is carried by phonons below 48 cm⁻¹, and nine tenths below 238, in a spectrum that reaches 667. Half is carried by free paths of over 14 nm, in modes that hold 0.50% of the heat capacity. Half is carried by phonons that are faster than 2.3 km/s, and half by those that live longer than 6.1 ps. These medians follow whichever modes still carry the heat, so more scattering can raise them.", "By frequency, in steps of 50 cm⁻¹ from zero, the shares of the heat are 51, 30, 1, 4, 4, 3 and 2%, with 4% above 350. By branch, counted from the lowest at each wavevector, the first 6 carry 20, 28, 26, 1, 4 and 4%, and the other 24 together 17%.", "These are the 8 modes with the largest shares of the heat on this mesh of 729 wavevectors, each with its number of equivalent wavevectors, its frequency, speed and lifetime, and their joint share: branch 3 at q = (1/9, 0, 0), ×6, 37 cm⁻¹, 4.8 km/s, 7.8 ps, 6.4%; branch 3 at q = (0, 0, 1/3), ×2, 35 cm⁻¹, 4.3 km/s, 22 ps, 5.6%; branch 2 at q = (1/9, 0, 0), ×6, 20 cm⁻¹, 2.6 km/s, 20 ps, 4.8%; branch 1 at q = (1/9, 0, 0), ×6, 19 cm⁻¹, 2.5 km/s, 21 ps, 4.8%; branch 2 at q = (1/9, 0, 1/3), ×6, 30 cm⁻¹, 2.6 km/s, 19 ps, 4.3%; branch 2 at q = (0, 1/9, 1/3), ×6, 30 cm⁻¹, 2.6 km/s, 18 ps, 4.1%; branch 3 at q = (1/9, 0, 1/3), ×6, 52 cm⁻¹, 4.3 km/s, 6.7 ps, 4.0%; branch 3 at q = (0, 1/9, 1/3), ×6, 51 cm⁻¹, 4.2 km/s, 6.3 ps, 3.7%. The modes nearest Γ also stand for the longer waves that the mesh misses, so their shares, and those of the lowest frequencies, depend on the mesh. The four-phonon rates are sampled at random, so the lifetime and share of a mode that is scattered mostly that way can be far off.", "It would be 26% higher without four-phonon scattering, the same with one isotope of each element, and the same by relaxation times, which treat every collision as resisting the flow. Tunnelling between modes gives 37% of it, or 0.71 W/(m K), which is left out of the shares of the heat above. Our own correction for the longest sound waves, which phono3py's mesh samples poorly, gives 11% of the conductivity. In grains of 100 nm, whose walls scatter every phonon, it is 1.66 W/(m K), or 88% as much. That includes 0.71 W/(m K) of tunnelling, which was calculated again with the walls' scattering added to the modes' widths. Of the heat in those grains, tunnelling aside, half is carried below 52 cm⁻¹ and nine tenths below 263, and the lowest three branches carry 68%. With tunnelling, the conductivity within such a grain is 1.70 W/(m K) along a, 1.70 along b and 1.60 along c. Tunnelling isn't calculated again for the mean values without four-phonon scattering and with one isotope of each element, but is held at 0.71 W/(m K).", "By the fitted force constants, the lowest optical mode at Γ is 77 cm⁻¹, moving the atoms mostly perpendicular to c, with 90% of its kinetic energy on Bi; and the lowest mode of the waves that double the cell, at q = (1/2, 0, 1/2), is 54 cm⁻¹, with 79% of its kinetic energy on Bi and 14% on O. A mode can be low because its atoms are heavy, so these shares needn't show which atom is held most loosely.", "At 600 K its phonons are strongly damped. Heat then also shifts their frequencies, which is left out, and can change the value by a third or more.", "A separate calculation of its harmonic spectrum, by frozen waves, found no imaginary mode at its own wavevectors.", "The remaining notes are on the crystal's structure and ground state.", "Without spin–orbit coupling, a wide gap in r²SCAN of an oxide of Bi is typically within about 10% of the measured edge of absorption."]}, "run_times": {"this_property": ["Drawing of randomly displaced supercells: 2 s on 4 vCPUs (AMD EPYC).", "r²SCAN single point, 100 runs: from 12 s (30 atoms, 9 k-points) to 29 s (40 atoms, 12 k-points) on 4 vCPUs (AMD EPYC), summing to 33 min.", "r²SCAN single point, 46 runs (50 atoms): from 7 s to 13 s (both of those: 9 k-points) on 16 vCPUs (AMD EPYC), summing to 7.5 min.", "r²SCAN DFPT permittivity and Born charges with their ground state (10 atoms, 4×4×4 k-mesh, further k-points of its own for the field's response): 18 s on 4 vCPUs (AMD EPYC).", "phono3py and FourPhonon, phonon Boltzmann transport with three-phonon scattering and randomly sampled four-phonon processes, after a fit of force constants to given forces (10 atoms, 729 three-phonon q-points): 2.4 min on 16 vCPUs (Intel Xeon).", "Together these used 4.9 vCPU-hours."]}}